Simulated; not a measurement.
{"formula": "LiSrTa2O6(OH)", "space_group": "Ama2", "property": "effective masses", "method": {"name": "r²SCAN without spin–orbit coupling or phonons, as the bare bands' conductivity masses, averaged over each edge's carriers at 300 K", "program": "The DFT code and BoltzTraP2 26.3.1", "known_error": "In our tests against HSE06 with spin–orbit coupling, r²SCAN's mean masses were 8% off for the electrons of 12 semiconductors and 13% off for the holes of nine, which were mostly too light."}, "notes": ["A carrier's mass is the harmonic mean over directions.", "The distance to the next band is the least at one k-point, among the states within 0.1 eV of the edge.", "Values are capped at 50 mₑ. A heavier mass is only rough, and the interpolation's noise can make it far too light.", "The remaining notes are on the crystal's structure and ground state.", "The gap in r²SCAN is typically 20 to 30% too narrow, by our tests."], "values": {"electron_mass_mₑ": 0.47, "electron_masses_by_direction_mₑ": {"along a": 0.3, "along b": 0.32, "along c": "over 50"}, "electron_density_of_states_mass_mₑ": 1.3, "effective_density_of_conduction_states_at_300_K_per_cm3": 3.5e+19, "conduction_bottom_at": "Γ", "distance_to_the_next_conduction_band_eV": 0.27, "hole_mass_mₑ": 2.0, "hole_masses_by_direction_mₑ": {"along a": 1.3, "along b": 1.6, "along c": 21}, "hole_density_of_states_mass_mₑ": 4.1, "effective_density_of_valence_states_at_300_K_per_cm3": 2.1e+20, "valence_top_at": "Γ", "distance_to_the_next_valence_band_eV": 0.01}, "structure": {"cell": {"a": 5.562, "b": 5.531, "c": 18.736}, "sites": [["Li", "4a", 0, 0, 0], ["Sr", "4b", 0.25, 0.2483, 0.2437], ["Ta", "4b", 0.25, 0.2489, 0.6316], ["Ta", "4b", 0.25, 0.2478, 0.8587], ["O", "4a", 0, 0, 0.1239], ["O", "4a", 0, 0, 0.346], ["O", "4a", 0, 0, 0.6433], ["O", "4a", 0, 0, 0.8323], ["O", "4b", 0.25, 0.2054, 0.9539], ["O", "4b", 0.25, 0.2311, 0.5242], ["O", "4b", 0.25, 0.2863, 0.7351], ["H", "4b", 0.25, 0.0777, 0.4992]], "relaxed_in": "r²SCAN", "starting_structure": "a calculated one from the Materials Cloud three-dimensional crystals database, as copied in the data set Massive Atomic Diversity"}, "ground_state": {"method": "r²SCAN", "program": "dft", "energy_above_hull_meV_per_atom": 19, "magnetic_order": "none"}, "notes_on_the_results": {"notes": ["Electrons, whose edge lies at Γ: 0.30 mₑ along a, 0.32 along b and over 37000 along c, with a harmonic mean of 0.47. Their density-of-states mass, with all bands and valleys, is 1.25 mₑ. At the edge's own wavevector, the next band lies 0.28 eV higher. Among the states within 0.1 eV of the edge, that vertical distance falls to about 0.27 eV."]}, "run_times": {"this_property": ["r²SCAN single point with band energies, 6 runs (24 atoms, 36 k-points): from 14 s (bands at 50 k-points) to 39 s (bands at 320 k-points) on 16 vCPUs (AMD EPYC), summing to 2.9 min.", "r²SCAN single point with band energies (24 atoms, 36 k-points, bands at 2 k-points): 13 s on 4 vCPUs (AMD EPYC).", "BoltzTraP2, band interpolation and Boltzmann transport (24 atoms, 6 bands, 697 irreducible k-points): 23 s on 4 vCPUs (AMD EPYC).", "Together these used 49 vCPU-minutes."]}}